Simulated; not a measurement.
{"material": "amorphous SiO₂/largely crystalline HfO₂ with an oxide layer of Gd, at 10.9×10¹⁴ cations/cm²", "family": "thinner and thicker dipole layers between amorphous silica and largely crystalline hafnia", "design": {"dopant": "Gd", "codopant": null, "share": 50, "cations": 12}, "added_cations_1e14_per_cm2": {"Gd": 10.88}, "method": "Learned potentials made this structure. NEP89 quenched the two films, and PET-MAD relaxed them, and then, with every mass set to 25 u, melted the middle of the stack at 5000 K, held it at 3200 K for 4.5 ps, cooled it to 1400 K in 9 ps and then to 100 K, and relaxed it. r²SCAN in VASP at 420 eV (PAW, Γ point, dipole correction) then relaxed it for up to 12 steps, towards 0.12 eV/Å. Atoms tagged 0 stayed where the potentials put them, and those tagged 2 moved as one body. A threshold shift is the vacuum step of a blank, which is the same stack with a layer of HfO₂, less this stack's. The learned potential is poor for open 4f shells, so it melted Y in place of Gd, and only the DFT relaxation tells the two apart. There Gd is trivalent, with its 4f electrons held in the core, so their levels are left out of the gap. Our DFT code has no PAW file of Eu, Gd or Yb with 4f in the core, so VASP calculated these cells. The undoped ones are our DFT code's. The blank's layer has as many cations as this one. What HSE06 adds to the blank is taken from a blank with eight. No cell was tested for whether bonds still join the silica to the hafnia.", "check_against_measurements": "At this dose the method failed its check. With La, Al and Y, mean shifts from the blank were 0.37 V off, where predicting no shift gives 0.29, though the three came out in the measured order. From the stack with no layer, which wasn't the check's zero, they were 0.20 V off. The measured values were interpolated or scaled from other doses, and the other elements and quantities are unchecked at this one. Measured with Gd alone, in other stacks: about −0.35 V from a cap of unknown dose, though +0.11 V without the gate's silicon overlayer (Caraveo-Frescas et al., Applied Physics Letters, 2012).", "limits": "There is no silicon channel, gate metal or fixed charge, and the layer was put at the interface by hand. The potentials have no explicit long-range electrostatics. PET-MAD's energies favour large dipoles more than r²SCAN's do, so it probably exaggerates differences between layers. The slab's free faces can set its gap. The melt's height is fixed by an assumed volume for each oxide, which the added thickness mostly repeats.", "note": "This is one small glass. Its step scatters from glass to glass by 0.6 to 1.2 V, depending on the layer, so only the mean of many is a prediction. A state's shares are of its weight inside VASP's PAW spheres, and another division would give other shares.", "zero_of_the_shifts": "The blank only adds HfO₂ to HfO₂, which should shift nothing, yet its vacuum step lies 0.41 ± 0.05 V from that of the stack with no layer, for an unknown cause. So the zero of these shifts is unsure by about that much, and those from the blank were mostly more negative than the measured ones.", "threshold_shift_of_all_cells_V": {"mean": -0.701, "standard_error": 0.078, "cells": 128, "mean_from_the_stack_with_no_layer": -0.291}, "r2SCAN": {"vacuum_step_hafnia_less_silica_eV": -1.798, "slab_gap_eV": 3.45, "highest_filled_state_shares": {"O": 0.97, "Si": 0.01, "Hf": 0.0, "Gd": 0.02}, "lowest_empty_state_shares": {"O": 0.15, "Si": 0.0, "Hf": 0.85, "Gd": 0.0}, "threshold_shift_V": 0.071, "largest_force_left_eV_per_angstrom": 0.604, "dopants": {"Gd": {"effective_coordination_number": 5.41, "oxygen_bond_angstrom": 2.282, "share_of_its_oxygens_on_Si": 0.28, "share_of_its_oxygens_on_Hf": 0.62}}, "Si_O_Si_bridges": 44, "oxygens_on_one_Si": 8, "O_O_bonds": 0}, "structure_from_the_learned_potentials": {"cell_angstrom": [10.5, 10.5, 31.0], "elements": "O O O Si O Si Si Si Si O O O Si O O Si O O Si O Si O O Si O Si O Si O Si O O O O O Si O O Si O Si O O O O O O Si O O O O O O O Si O Si Si Si Si O Si O O O O O Si O O O O Hf O Hf Hf O O O O O O O O O Hf Hf O O O Hf O Hf O O O O Hf O Hf O O O Hf O Hf Hf O O O O Hf Hf Hf O Hf Hf O Hf O O O Hf Hf Hf O O O Hf O Hf O O O O O O O O Hf O O O O Gd O Gd Gd O Gd O O O Gd Gd Gd Gd O O O O O Gd O Gd O O Gd Gd O O O O", "tags": "101001111001011111000011000010001111110101010010000100011110101101010100221221221222211121211122222122112111212212211112111122121221112121111222111111111111111111111111111111", "positions_angstrom": [[2.627, 5.023, 10.561], [8.64, 5.703, 7.741], [2.193, 9.733, 9.161], [5.654, 4.928, 6.931], [6.681, 10.021, 9.041], [5.76, 0.898, 9.394], [0.268, 3.001, 13.428], [2.512, 8.618, 12.339], [1.501, 4.755, 9.463], [6.353, 4.644, 8.378], [8.553, 8.902, 7.623], [0.265, 0.018, 11.999], [1.719, 0.686, 8.722], [8.322, 0.439, 12.686], [9.08, 6.016, 11.828], [9.261, 10.069, 11.73], [4.413, 0.428, 10.047], [2.672, 10.31, 12.347], [2.967, 1.622, 6.153], [2.766, 3.223, 5.842], [8.082, 9.222, 9.12], [2.188, 3.916, 8.211], [8.108, 7.728, 9.855], [1.574, 0.915, 11.707], [8.873, 7.211, 5.594], [7.969, 4.474, 8.588], [9.904, 9.843, 5.582], [2.728, 4.519, 6.796], [0.693, 4.451, 14.034], [0.227, 0.651, 6.123], [0.451, 7.987, 6.963], [4.494, 1.259, 5.66], [6.69, 3.725, 12.766], [9.035, 10.097, 10.127], [8.179, 4.363, 10.161], [3.024, 8.418, 9.494], [1.523, 1.43, 10.163], [6.636, 7.659, 11.916], [8.563, 2.838, 6.2], [1.513, 2.26, 12.626], [8.208, 5.837, 6.17], [6.508, 1.934, 10.506], [2.876, 1.287, 7.747], [4.919, 5.913, 11.308], [8.455, 3.114, 7.814], [5.592, 3.574, 6.066], [10.272, 1.882, 14.495], [9.53, 8.482, 6.409], [0.432, 0.506, 7.739], [6.58, 5.996, 6.123], [1.726, 0.815, 5.461], [2.229, 7.976, 10.88], [4.114, 5.325, 7.057], [0.811, 6.047, 8.75], [7.326, 1.817, 5.785], [8.195, 7.394, 11.43], [5.503, 1.471, 12.981], [5.856, 2.607, 11.879], [5.085, 7.486, 11.358], [1.43, 6.865, 7.498], [3.807, 4.77, 11.654], [1.761, 5.754, 6.347], [9.398, 4.476, 11.19], [0.234, 4.203, 10.324], [8.563, 4.352, 5.514], [4.183, 8.262, 12.564], [5.712, 1.647, 7.898], [4.587, 8.134, 9.949], [5.797, 2.002, 6.328], [9.109, 8.484, 12.237], [2.737, 7.598, 8.128], [9.898, 2.016, 5.819], [8.117, 3.052, 23.726], [9.591, 10.051, 25.11], [4.287, 1.503, 21.269], [9.592, 3.051, 25.11], [1.753, 8.301, 24.007], [4.225, 4.703, 21.71], [0.386, 4.799, 25.478], [2.866, 6.551, 23.723], [6.481, 6.403, 19.679], [5.587, 6.553, 23.529], [8.445, 1.302, 25.539], [3.194, 4.801, 25.537], [8.115, 6.554, 23.727], [9.915, 4.412, 20.699], [0.588, 3.043, 21.419], [0.29, 6.477, 21.235], [0.386, 8.302, 25.481], [6.322, 8.197, 17.524], [5.586, 10.051, 23.529], [5.384, 10.193, 21.333], [6.805, 4.802, 21.808], [5.418, 6.392, 21.411], [0.34, 3.05, 23.522], [5.635, 1.301, 25.486], [2.869, 3.051, 23.722], [8.446, 8.303, 25.539], [4.34, 3.05, 25.113], [6.598, 10.279, 19.737], [7.004, 1.302, 24.014], [3.193, 1.302, 25.536], [8.356, 6.434, 14.857], [8.996, 6.881, 20.646], [7.005, 4.802, 24.013], [1.095, 8.301, 21.815], [2.931, 4.945, 20.004], [8.078, 1.119, 20.3], [0.337, 10.05, 23.524], [4.601, 3.749, 19.445], [0.338, 6.552, 23.524], [8.447, 4.804, 25.538], [8.403, 0.864, 14.629], [7.002, 8.303, 24.016], [1.756, 4.8, 24.007], [6.762, 1.266, 21.9], [7.349, 2.576, 17.549], [0.249, 10.12, 21.43], [1.968, 2.978, 19.921], [4.337, 10.051, 25.114], [1.113, 10.404, 19.67], [2.999, 1.038, 17.928], [9.379, 10.137, 15.85], [1.876, 7.248, 17.578], [1.754, 1.302, 24.006], [9.591, 6.552, 25.11], [1.646, 1.16, 21.873], [5.635, 4.801, 25.483], [9.666, 1.551, 21.421], [4.338, 6.55, 25.113], [5.59, 3.05, 23.529], [2.757, 0.991, 19.932], [3.729, 7.776, 17.347], [6.886, 9.957, 14.935], [3.193, 8.301, 25.535], [3.991, 9.837, 19.922], [0.386, 1.302, 25.478], [1.611, 4.881, 21.84], [5.682, 1.587, 17.473], [6.267, 8.32, 21.718], [5.477, 3.149, 21.271], [2.865, 10.052, 23.723], [8.114, 10.052, 23.726], [5.634, 8.301, 25.488], [9.517, 3.431, 12.419], [3.996, 3.006, 17.4], [9.137, 9.786, 20.278], [7.923, 8.301, 16.023], [5.076, 10.148, 13.706], [7.103, 2.858, 19.843], [6.92, 4.541, 14.704], [1.262, 6.404, 15.9], [8.785, 1.407, 18.366], [9.058, 8.195, 17.889], [8.04, 4.923, 19.853], [2.014, 0.638, 15.832], [10.099, 10.006, 18.007], [10.486, 6.56, 14.072], [1.532, 8.03, 13.434], [7.37, 4.542, 17.705], [3.995, 6.651, 20.049], [1.307, 6.438, 19.491], [4.465, 3.333, 11.391], [7.637, 8.265, 19.536], [1.376, 9.159, 17.128], [2.729, 4.797, 15.131], [3.026, 5.159, 17.868], [2.588, 2.73, 15.765], [5.159, 6.188, 17.861], [4.709, 9.825, 17.6], [5.05, 4.724, 15.969], [3.358, 5.033, 13.164], [3.878, 10.274, 15.506], [7.677, 2.562, 15.543]]}, "structure_after_r2SCAN": {"cell_angstrom": [10.5, 10.5, 31.0], "elements": "O O O Si O Si Si Si Si O O O Si O O Si O O Si O Si O O Si O Si O Si O Si O O O O O Si O O Si O Si O O O O O O Si O O O O O O O Si O Si Si Si Si O Si O O O O O Si O O O O Hf O Hf Hf O O O O O O O O O Hf Hf O O O Hf O Hf O O O O Hf O Hf O O O Hf O Hf Hf O O O O Hf Hf Hf O Hf Hf O Hf O O O Hf Hf Hf O O O Hf O Hf O O O O O O O O Hf O O O O Gd O Gd Gd O Gd O O O Gd Gd Gd Gd O O O O O Gd O Gd O O Gd Gd O O O O", "tags": "101001111001011111000011000010001111110101010010000100011110101101010100221221221222211121211122222122112111212212211112111122121221112121111222111111111111111111111111111111", "positions_angstrom": [[2.601, 4.933, 10.564], [8.64, 5.703, 7.741], [2.402, 9.832, 9.197], [5.654, 4.928, 6.931], [6.681, 10.021, 9.041], [5.929, 0.981, 9.445], [0.186, 3.078, 13.297], [2.56, 8.578, 12.221], [1.488, 4.744, 9.445], [6.353, 4.644, 8.378], [8.553, 8.902, 7.623], [0.216, -0.008, 12.055], [1.719, 0.686, 8.722], [8.163, 0.387, 12.353], [9.136, 6.016, 11.737], [9.256, 10.019, 11.629], [4.856, 0.512, 10.547], [2.631, 10.285, 12.125], [2.967, 1.622, 6.153], [2.766, 3.223, 5.842], [8.082, 9.222, 9.12], [2.188, 3.916, 8.211], [8.059, 7.728, 9.832], [1.482, 0.9, 11.656], [8.873, 7.211, 5.594], [7.969, 4.474, 8.588], [9.904, 9.843, 5.582], [2.728, 4.519, 6.796], [0.546, 4.631, 13.627], [0.227, 0.651, 6.123], [0.451, 7.987, 6.963], [4.494, 1.259, 5.66], [6.843, 4.258, 12.311], [9.172, 10.032, 10.017], [8.176, 4.439, 10.129], [3.084, 8.425, 9.44], [1.428, 1.441, 10.134], [6.626, 7.622, 11.886], [8.563, 2.838, 6.2], [1.489, 2.196, 12.65], [8.208, 5.837, 6.17], [6.751, 2.192, 10.273], [2.876, 1.287, 7.747], [4.912, 5.971, 10.95], [8.455, 3.114, 7.814], [5.592, 3.574, 6.066], [10.104, 2.01, 14.353], [9.53, 8.482, 6.409], [0.432, 0.506, 7.739], [6.58, 5.996, 6.123], [1.726, 0.815, 5.461], [2.256, 7.928, 10.769], [4.114, 5.325, 7.057], [0.811, 6.047, 8.75], [7.326, 1.817, 5.785], [8.165, 7.342, 11.386], [6.169, 1.918, 12.893], [6.172, 2.952, 11.632], [5.115, 7.51, 11.23], [1.43, 6.865, 7.498], [3.916, 4.808, 11.489], [1.761, 5.754, 6.347], [9.392, 4.46, 11.125], [0.224, 4.163, 10.27], [8.563, 4.352, 5.514], [4.211, 8.279, 12.427], [5.712, 1.647, 7.898], [4.655, 8.262, 9.856], [5.797, 2.002, 6.328], [9.112, 8.443, 12.177], [2.737, 7.598, 8.128], [9.898, 2.016, 5.819], [7.721, 3.368, 23.11], [9.194, 10.367, 24.495], [4.009, 1.835, 20.576], [9.196, 3.367, 24.495], [1.357, 8.617, 23.392], [3.892, 5.028, 21.134], [-0.01, 5.115, 24.862], [2.47, 6.867, 23.107], [6.167, 6.728, 19.156], [5.191, 6.869, 22.913], [8.049, 1.618, 24.923], [2.798, 5.117, 24.921], [7.719, 6.87, 23.111], [9.703, 4.74, 20.077], [0.34, 3.354, 20.793], [-0.013, 6.793, 20.693], [-0.01, 8.618, 24.865], [6.064, 8.499, 16.961], [5.19, 10.367, 22.914], [5.062, 10.506, 20.73], [6.465, 5.119, 21.239], [5.084, 6.72, 20.826], [-0.056, 3.366, 22.907], [5.238, 1.616, 24.87], [2.472, 3.367, 23.106], [8.05, 8.619, 24.924], [3.944, 3.366, 24.497], [6.281, 10.618, 19.179], [6.608, 1.618, 23.399], [2.797, 1.618, 24.92], [8.117, 6.586, 14.494], [8.719, 7.228, 20.104], [6.609, 5.118, 23.397], [0.772, 8.625, 21.253], [2.627, 5.294, 19.44], [7.757, 1.421, 19.753], [-0.059, 10.366, 22.908], [4.422, 4.248, 18.884], [-0.058, 6.868, 22.908], [8.051, 5.12, 24.922], [7.922, 1.177, 14.168], [6.606, 8.618, 23.4], [1.359, 5.115, 23.392], [6.436, 1.588, 21.324], [7.099, 2.929, 17.079], [-0.063, 10.437, 20.834], [1.764, 3.272, 19.334], [3.941, 10.366, 24.498], [0.822, 10.646, 19.093], [2.775, 1.261, 17.373], [8.91, 10.43, 15.36], [1.597, 7.649, 17.116], [1.358, 1.617, 23.391], [9.195, 6.868, 24.494], [1.34, 1.462, 21.274], [5.239, 5.116, 24.867], [9.4, 1.896, 20.771], [3.942, 6.866, 24.497], [5.194, 3.366, 22.913], [2.472, 1.196, 19.334], [3.437, 8.08, 16.635], [6.463, 10.279, 14.527], [2.797, 8.617, 24.919], [3.652, 10.071, 19.416], [-0.01, 1.618, 24.862], [1.309, 5.192, 21.263], [5.459, 1.906, 16.914], [5.952, 8.637, 21.171], [5.169, 3.493, 20.671], [2.469, 10.367, 23.108], [7.718, 10.368, 23.111], [5.238, 8.617, 24.872], [9.429, 3.278, 12.23], [3.726, 3.291, 16.95], [8.811, 10.114, 19.75], [7.653, 8.562, 15.451], [4.941, 10.654, 12.891], [6.821, 3.171, 19.307], [6.68, 4.876, 14.379], [0.83, 6.654, 15.637], [8.489, 1.737, 17.859], [8.818, 8.435, 17.353], [7.79, 5.271, 19.277], [1.663, 0.986, 15.264], [9.772, 10.322, 17.426], [10.221, 6.767, 13.766], [1.586, 7.968, 13.285], [7.114, 4.894, 17.158], [3.67, 7.006, 19.484], [1.043, 6.802, 18.981], [4.606, 3.363, 11.277], [7.307, 8.598, 18.961], [1.109, 9.503, 16.568], [2.484, 5.216, 14.846], [2.722, 5.529, 17.363], [2.208, 3.12, 15.38], [4.885, 6.51, 17.319], [4.508, 10.168, 16.716], [4.758, 4.973, 15.601], [3.625, 5.146, 13.01], [3.632, 10.816, 14.726], [7.568, 2.936, 15.143]]}, "run_times": ["melt and quench of 2 cells with the learned potential PET-MAD, 64 runs (174 atoms): 2,160 to 6,438 s each on 4 vCPUs (AMD EPYC, Intel Xeon).", "r²SCAN relaxation in VASP, 128 runs (174 atoms): 1,332 to 7,507 s each on 16 vCPUs (AMD EPYC, Intel Xeon).", "HSE06 single point in VASP, 4 runs (174 atoms): 1,498 to 1,744 s each on 16 vCPUs (AMD EPYC)."]}